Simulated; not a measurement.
{"formula": "Gd2B3C2", "space_group": "Cmmm", "property": "Mössbauer parameters", "of": {"nucleus": "155Gd"}, "method": {"name": "r²SCAN", "program": "dft", "known_error": "In our tests its isomer shifts missed 17 measured ones by 0.02 mm/s on average, of a range of 0.7."}, "notes": ["The parameters are for atoms at rest. Velocities are for the γ ray of 86.5 keV. The coupling is eQVzz, for the ground level's tabulated quadrupole moment Q of +1270 mb (Stone, IAEA, INDC(NDS)-0833, 2021).", "The isomer shift is against a source in SmPd₃, from the density at the nucleus by a straight line that is fitted to the measured shifts of 17 sites. Thirteen of those sites are in closely related silicides, and none is in an oxide. In our tests on three metals, Vzz was 0.4 to 1.6 times the measured one.", "Spin–orbit coupling is left out, which can move the gradients at and beside Gd. In our tests it moved some heavy elements' by next to nothing, and Bi's in Bi₂Se₃ by over half.", "The gradients are those of the magnetic state, whose order, uneven filling of the orbitals or slight distortion can give a site a gradient or an asymmetry that the structure's symmetry forbids.", "The remaining notes are on the crystal's structure and ground state.", "r²SCAN can choose the wrong magnetic order in a metal."], "structure": {"cell": {"a": 3.431, "b": 13.664, "c": 3.719}, "sites": [["Gd", "4i", 0, 0.1342, 0], ["B", "2c", 0.5, 0, 0.5], ["B", "4j", 0, 0.2828, 0.5], ["C", "4j", 0, 0.395, 0.5]], "relaxed_in": "r²SCAN", "starting_structure": "a calculated one from the Materials Project"}, "values": {"sites": {"Gd": {"isomer_shift_mm_per_s": 0.55, "quadrupole_coupling_mm_per_s": 6.63, "Vzz_1e21_V_per_m2": 15.1, "asymmetry": 0.51, "Vzz_axis": "along b"}}}, "ground_state": {"method": "r²SCAN", "program": "dft", "energy_above_hull_meV_per_atom": 0, "magnetic_order": "antiferromagnetic"}, "notes_on_the_results": {"notes": ["No hyperfine field is given, since in our tests at Eu and Gd its contact part was 3 to 8 times the whole measured field."]}, "run_times": {"this_property": ["r²SCAN single point with electric field gradients, 2 runs (14 atoms, spin-polarised): 26 s (504 k-points) and 48 s (1,092 k-points) on 16 vCPUs (AMD EPYC)."]}}